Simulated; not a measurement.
{"formula": "Y3Bi5O12", "space_group": "I-43m", "property": "electric field gradients and quadrupole couplings", "method": {"name": "r²SCAN", "program": "dft", "known_error": "In our tests on 74 crystals, 83 quadrupole couplings of various elements lay typically 10% from the measured ones, and within 25% four times in five, though small ones can be far off."}, "notes": ["The gradients are for atoms at rest. Vzz is the tensor's principal value of largest size. A coupling is the size of eQVzz/h, for the isotope's tabulated quadrupole moment Q (Stone, IAEA, INDC(NDS)-0833, 2021, and for Bi arXiv:2503.19488). A site's number counts its element's sites in the structure's order. The gradients are calculated with harder PAW data than usual, which can change the gradients at elements other than Bi by about a tenth.", "Spin–orbit coupling is left out, which can move the gradients at and beside Bi. In our tests it moved some heavy elements' by next to nothing, and Bi's in Bi₂Se₃ by over half.", "The remaining notes are on the crystal's structure and ground state.", "With spin–orbit coupling a gap in r²SCAN is usually too narrow, so it needn't be nearer the real one than the gap without."], "caution": "The crystal's structure or ground state is in some doubt; see the notes after the results.", "structure": {"cell": {"a": 10.988}, "sites": [["Y", "12d", 0.25, 0.5, 0], ["Bi", "8c", 0.2387, 0.2387, 0.2387], ["Bi", "12e", 0.282, 0, 0], ["O", "24g", 0.1052, 0.1052, 0.3976], ["O", "24g", 0.1379, 0.1379, 0.6541]], "relaxed_in": "r²SCAN", "starting_structure": "a guess, made by putting other elements into another crystal's structure, and relaxing or resizing it with learned potentials"}, "values": {"sites": {"Y": {"Vzz_1e21_V_per_m2": -9.17, "asymmetry": 0.0}, "Bi1": {"Vzz_1e21_V_per_m2": -48.4, "asymmetry": 0.0, "Vzz_axis": "along ⟨111⟩", "isotope": "209Bi", "quadrupole_coupling_size_MHz": 494, "highest_NQR_line_MHz": 82.4}, "Bi2": {"Vzz_1e21_V_per_m2": -59.4, "asymmetry": 0.57, "Vzz_axis": "along ⟨100⟩", "isotope": "209Bi", "quadrupole_coupling_size_MHz": 606, "highest_NQR_line_MHz": 98.4}, "O1": {"Vzz_1e21_V_per_m2": 7.42, "asymmetry": 0.19, "isotope": "17O", "quadrupole_coupling_size_MHz": 4.59, "highest_NQR_line_MHz": 1.37}, "O2": {"Vzz_1e21_V_per_m2": 6.7, "asymmetry": 0.75, "isotope": "17O", "quadrupole_coupling_size_MHz": 4.15, "highest_NQR_line_MHz": 1.14}}}, "ground_state": {"method": "r²SCAN", "program": "dft", "energy_above_hull_meV_per_atom": 0, "magnetic_order": "none"}, "notes_on_the_results": {"notes": ["By Löwdin's projections, Bi1's p orbital along the axis of Vzz holds 0.77 electrons, and the two across it 0.53 each on average; Bi2's p orbital along the axis of Vzz holds 0.83 electrons, and the two across it 0.55 each on average. These counts move charge from anions to cations, so they compare only between sites with like neighbours, and to about 0.03 electron. In our tests such counts followed large changes of a gradient, but not always those of about 10%.", "The remaining notes are on the crystal's structure and ground state.", "The ground state's band edges weren't searched for again with spin–orbit coupling, so its gap with that may be too wide.", "Without spin–orbit coupling, a wide gap in r²SCAN of an oxide of Bi is typically within about 10% of the measured edge of absorption."]}, "run_times": {"this_property": ["r²SCAN single point with electric field gradients (40 atoms, 4×4×4 k-mesh, 800 eV cutoff): 1.7 min on 4 vCPUs (AMD EPYC).", "r²SCAN single point (40 atoms, 4×4×4 k-mesh): 98 s on 4 vCPUs (AMD EPYC).", "Together these used 13 vCPU-minutes."]}}